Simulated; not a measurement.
{"formula": "V4CrAl3", "space_group": "Pmmn", "property": "relaxed structure and formation energy", "method": {"name": "r²SCAN", "program": "dft", "known_error": "On magnetic metals in our tests, it missed measured formation enthalpies by 0.08 eV per atom and volumes by 2% on average. Its competing phases and elements may have used any of our builds. Put on one zero, their energies agreed within 0.13 meV per atom in nine of ten, but about one magnetic run in fifty ended in another state."}, "notes": ["A learned potential took the relaxation's first steps, and DFT finished it. No distortion of lower symmetry was looked for, except any that an order of spins or orbitals brings, so the crystal may be unstable against one.", "In our tests the cohesive energies of 22 transition metals missed by 0.4 eV per atom on average, and a compound carries its elements' errors in proportion.", "The states at the Fermi level are averaged over about 0.1 eV.", "A label such as V1 counts that element's sites, in the structure's order.", "The formation energy is relative to bcc V, antiferromagnetic bcc Cr and fcc Al.", "Our list of phases has no other structure of this formula, so none was compared.", "r²SCAN puts the magnetic metals Cr, Fe and Co too low in energy beside many of their compounds, so one that has been made can seem unstable, most of all where that element is among its competing phases. In our tests, the formation energies of CoSb, Co₂P, Zr₂Co, HfCo₂, FeGe, FeSi and Cr₃Si lay about 0.1 to 0.2 eV per atom above measured ones, but those of Pt's alloys with Cr or Fe (CrPt₃, FePt, FePt₃ and Fe₃Pt) lay about as far below.", "r²SCAN can give a metal moments that are too large, or that the real one lacks, and can choose the wrong order."], "values": {"formation_energy_eV_per_atom": -0.172, "energy_above_hull_meV_per_atom": 119, "cohesive_energy_eV_per_atom": 4.29, "band_gap_eV": 0.0, "states_at_fermi_level_per_eV_per_atom": 0.73, "unenhanced_sommerfeld_coefficient_mJ_per_K2_per_mol_of_atoms": 1.73, "density_g_per_cm3": 4.89, "volume_Å3_per_atom": 14.3, "magnetic_order": "antiferromagnetic", "kind_of_order_is_decided_in_this_method": true, "net_moment_μB_per_formula_unit": 0.0, "dimensions_of_bonding": 3, "is_polar": false, "nearest_neighbours_Å": {"V–V": 2.51, "V–Al": 2.64, "V–Cr": 2.65}, "neighbours": {"V1": "8 V (2 at 2.51, 2 at 2.59 and 4 at 3.18 Å), 4 Al (2 at 2.64 and 2 at 2.65 Å) and 2 Cr at 2.88 and 2.96 Å", "V2": "8 V (2 at 2.59, 2 at 2.61 and 4 at 3.08 Å), 4 Al (2 at 2.66, 1 at 2.77 and 1 at 3.08 Å) and 2 Cr at 2.70 Å", "V3": "8 V (4 at 2.51 to 2.61 and 4 at 3.08 to 3.18 Å), 1 Cr at 2.65 Å and 5 Al at 2.68 to 3.08 Å", "Cr": "6 V at 2.65 to 2.96 Å and 8 Al (4 at 2.69 and 4 at 3.12 Å)", "Al1": "6 V at 2.64 to 3.08 Å, 2 Cr at 2.69 Å and 6 Al (2 at 2.71 and 4 at 3.14 Å)", "Al2": "6 V at 2.65 to 3.08 Å, 3 Cr (1 at 2.69 and 2 at 3.12 Å) and 5 Al (1 at 2.71, 2 at 2.72 and 2 at 3.14 Å)"}, "lowest_mixture_of_other_formulas": [{"formula": "VAl", "space_group": "P2_1/m", "share_of_atoms": 0.531, "formation_energy_eV_per_atom": -0.351, "structure_is_from": "OQMD"}, {"formula": "V3Al", "space_group": "Fm-3m", "share_of_atoms": 0.312, "formation_energy_eV_per_atom": -0.278, "structure_is_from": "our own calculations"}, {"formula": "Cr4Al", "space_group": "I4/m", "share_of_atoms": 0.156, "formation_energy_eV_per_atom": -0.113, "structure_is_from": "Alexandria"}], "energy_above_that_mixture_meV_per_atom": 119}, "structure": {"origin_choice": 2, "cell": {"a": 4.429, "b": 8.839, "c": 5.845}, "sites": [["V", "2a", 0.25, 0.25, 0.118], ["V", "2b", 0.25, 0.75, 0.1103], ["V", "4e", 0.25, 0.0086, 0.8931], ["Cr", "2a", 0.25, 0.25, 0.6252], ["Al", "2b", 0.25, 0.75, 0.6365], ["Al", "4e", 0.25, -0.0014, 0.3655]], "relaxed_in": "r²SCAN", "before_relaxation": {"source": "a calculated one from the Alexandria database", "space_group": "Pmmn", "origin_choice": 2, "cell": {"a": 4.367, "b": 8.702, "c": 5.865}, "sites": [["V", "2a", 0.25, 0.25, 0.1124], ["V", "2b", 0.25, 0.75, 0.1237], ["V", "4e", 0.25, 0.016, 0.8907], ["Cr", "2a", 0.25, 0.25, 0.6361], ["Al", "2b", 0.25, 0.75, 0.6359], ["Al", "4e", 0.25, 0.0039, 0.3691]]}}, "notes_on_the_results": {"notes": ["The hull is built from a list of measured and predicted phases of these elements, in the same method. Most of those were relaxed by a learned potential and then loosely by DFT, which in a few left the potential's cell as it was. Where a further search of such a phase's structure and magnetic order ended lower and lowers the hull, that result counts."]}, "run_times": {"relaxation_and_ground_state": ["The learned potential PET-OMat, first guess at the structure, which DFT may not use (16 atoms): 12 s on 4 vCPUs (AMD EPYC).", "r²SCAN single point (16 atoms, 48 k-points, spin-polarised): 43 s on 4 vCPUs (Intel Xeon).", "r²SCAN single point, 3 runs (16 atoms, spin-polarised, light settings): from 64 s (224 k-points) to 4.6 min (180 k-points) on 16 vCPUs (Intel Xeon), summing to 8.3 min.", "r²SCAN relaxation, 5 runs (spin-polarised): from 30 s (16 atoms, 180 k-points, 7 steps) to 2.2 min (32 atoms, 108 k-points, 8 steps) on 16 vCPUs (Intel Xeon), summing to 6.8 min.", "r²SCAN single point (16 atoms, 210 k-points, light settings): 25 s on 4 vCPUs (Intel Xeon).", "r²SCAN single point, 100 runs (spin-polarised): from 10 s to 1.9 min (both of those: 16 atoms, 210 k-points, light settings) on 16 vCPUs (Intel Xeon), summing to 64 min.", "r²SCAN single point with band energies (32 atoms, 192 k-points, bands at 117 k-points, spin-polarised): 1.9 min on 16 vCPUs (Intel Xeon).", "Together these used 22 vCPU-hours."]}}